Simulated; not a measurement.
{"material": "amorphous Al₀.₉Zn₀.₁O₁.₂₄N₀.₁₄ on 4H-SiC", "family": "amorphous insulators on GaN and silicon carbide", "design": {"channel": "4H-SiC", "host": "Al", "guest": "Zn", "share": 0.1, "nitrogen": 0.1}, "what": "one periodic stack of amorphous Al₀.₉Zn₀.₁O₁.₂₄N₀.₁₄ and 4H-SiC(0001), with two interfaces", "formula": "Al44Zn5C120H24N8O71Si120", "method": "Quenched from the melt with the learned potential PET-MAD, and partly relaxed in r²SCAN with the channel's inner planes held. The barriers use this stack's line-up, HSE06 edges for the channel, and dielectric-dependent PBE0 edges for the vibrating glass. The channel is two mirrored halves, whose backs are capped with hydrogen and face each other across a gap.", "check_against_measurements": {"summary": "Barriers for holes were compared with 18 photoemission values from three groups, mostly of simple oxides on GaN. A change of insulator within one group's values was 0.63 eV off, against 1.03 eV for predicting no change, but among the metal oxides alone it was hardly better than predicting no change. Barriers for electrons failed the same check (1.6 eV off, no better than no change), and oxynitrides, the interface's own dipole and the other properties are unchecked.", "properties": {"barrier for holes": {"bar": "missed, with an error in a change of 0.63 eV, where 0.5 was allowed and predicting no change gives 1.03", "least_change_taken_as_resolved": "0.65 eV"}}, "failed": {"barrier for electrons": "an error in a change of 1.63 eV, against a bar of 0.50 and 1.60 for predicting no change"}}, "known_limit": "Against 12 measured cases on GaN and SiC, ten of this method's conduction edges were within about 0.8 eV, as often high as low. MgO's was about 3 eV too low, and that of an oxide of Al and Ti 1.5 eV too high. So a change in the barrier for electrons between insulators was no better than predicting none.", "caveats": ["By our own rule, a cell is partly crystallised if its cations' strongest Bragg peak is over half a perfect crystal's. Glassy ones have 0.15 to 0.4 of it, and some lie between.", "The hybrid's gaps of these glasses can miss those of real films by about 2 eV either way. Silica's is 9.9 eV against a measured 8.9 (Afanas'ev and Stesmans, 2000), and MgO's barriers on GaN are 2.3 eV for holes and 0.1 for electrons, against a measured 1.2 and 2.8 (Supardan and colleagues, 2019)."], "against_photoemission": "This very pair wasn't compared. In the check's Al₂O₃ on 4H-SiC, the insulator's conduction edge over the channel's valence edge is 0.82 eV below one group's measured value, and the barrier for holes is 0.71 eV above one group's measured value. Nitrogen moves the valence edge, and this design may miss by another amount.", "quench_ps": 13.8, "partly_crystallised": false, "strongest_bragg_peak_of_the_cations": 0.237, "barriers_ev": {"electrons": 0.357, "holes": 2.525}, "r2scan_gap_at_one_k_point_ev": 2.914, "largest_force_left_ev_angstrom": 0.12, "structure_from_learned_potential": {"lattice_angstrom": [[9.228, 5.328, 0.0], [-9.228, 5.328, 0.0], [0.0, 0.0, 44.796]], "sites_fractional": [["Si", 0.9965, 0.4989, 0.6139], ["Si", 0.1663, 0.8383, 0.6118], ["Si", 0.9955, 0.0045, 0.6102], ["Si", 0.1701, 0.3412, 0.6137], ["Si", 0.3319, 0.669, 0.6114], ["Si", 0.3343, 0.1683, 0.6131], ["Si", 0.4991, 0.5003, 0.6118], ["Si", 0.6653, 0.8328, 0.6095], ["Si", 0.4989, 0.0005, 0.609], ["Si", 0.663, 0.3321, 0.6115], ["Si", 0.8391, 0.6716, 0.6125], ["Si", 0.8319, 0.1687, 0.6131], ["C", 0.1647, 0.6681, 0.5987], ["C", 0.333, 0.0025, 0.5974], ["C", 0.1676, 0.1713, 0.5995], ["C", 0.335, 0.504, 0.598], ["C", 0.4976, 0.8324, 0.5969], ["C", 0.4986, 0.3345, 0.5978], ["C", 0.6679, 0.6658, 0.5981], ["C", 0.8305, 0.0027, 0.5967], ["C", 0.6666, 0.1688, 0.5972], ["C", 0.8318, 0.5004, 0.5989], ["C", 0.0004, 0.8384, 0.597], ["C", 0.0009, 0.3348, 0.599], ["Si", 0.1661, 0.6666, 0.556], ["Si", 0.3329, 0.0006, 0.5554], ["Si", 0.167, 0.1679, 0.5562], ["Si", 0.3333, 0.5006, 0.5557], ["Si", 0.4991, 0.8326, 0.5549], ["Si", 0.4998, 0.3335, 0.5556], ["Si", 0.6671, 0.666, 0.5556], ["Si", 0.833, 0.0009, 0.5551], ["Si", 0.6672, 0.1675, 0.5553], ["Si", 0.8332, 0.4999, 0.5561], ["Si", 0.9999, 0.8339, 0.5553], ["Si", 0.0003, 0.3335, 0.5564], ["C", 0.1667, 0.5, 0.5416], ["C", 0.3333, 0.8333, 0.5416], ["C", 0.1667, 1.0, 0.5416], ["C", 0.3333, 0.3333, 0.5416], ["C", 0.5, 0.6667, 0.5416], ["C", 0.5, 0.1667, 0.5416], ["C", 0.6667, 0.5, 0.5416], ["C", 0.8333, 0.8333, 0.5416], ["C", 0.6667, 1.0, 0.5416], ["C", 0.8333, 0.3333, 0.5416], ["C", 0.0, 0.6667, 0.5416], ["C", 0.0, 0.1667, 0.5416], ["Si", 0.1667, 0.5, 0.4993], ["Si", 0.3333, 0.8333, 0.4993], ["Si", 0.1667, 1.0, 0.4993], ["Si", 0.3333, 0.3333, 0.4993], ["Si", 0.5, 0.6667, 0.4993], ["Si", 0.5, 0.1667, 0.4993], ["Si", 0.6667, 0.5, 0.4993], ["Si", 0.8333, 0.8333, 0.4993], ["Si", 0.6667, 1.0, 0.4993], ["Si", 0.8333, 0.3333, 0.4993], ["Si", 0.0, 0.6667, 0.4993], ["Si", 0.0, 0.1667, 0.4993], ["C", 0.1667, 0.6667, 0.4853], ["C", 0.3333, 0.0, 0.4853], ["C", 0.1667, 0.1667, 0.4853], ["C", 0.3333, 0.5, 0.4853], ["C", 0.5, 0.8333, 0.4853], ["C", 0.5, 0.3333, 0.4853], ["C", 0.6667, 0.6667, 0.4853], ["C", 0.8333, 0.0, 0.4853], ["C", 0.6667, 0.1667, 0.4853], ["C", 0.8333, 0.5, 0.4853], ["C", 0.0, 0.8333, 0.4853], ["C", 0.0, 0.3333, 0.4853], ["Si", 0.1667, 0.6667, 0.4431], ["Si", 0.3333, 0.0, 0.4431], ["Si", 0.1667, 0.1667, 0.4431], ["Si", 0.3333, 0.5, 0.4431], ["Si", 0.5, 0.8333, 0.4431], ["Si", 0.5, 0.3333, 0.4431], ["Si", 0.6667, 0.6667, 0.4431], ["Si", 0.8333, 0.0, 0.4431], ["Si", 0.6667, 0.1667, 0.4431], ["Si", 0.8333, 0.5, 0.4431], ["Si", 0.0, 0.8333, 0.4431], ["Si", 0.0, 0.3333, 0.4431], ["C", 1.0, 0.5, 0.4292], ["C", 0.1667, 0.8333, 0.4292], ["C", 0.0, 0.0, 0.4292], ["C", 0.1667, 0.3333, 0.4292], ["C", 0.3333, 0.6667, 0.4292], ["C", 0.3333, 0.1667, 0.4292], ["C", 0.5, 0.5, 0.4292], ["C", 0.6667, 0.8333, 0.4292], ["C", 0.5, 1.0, 0.4292], ["C", 0.6667, 0.3333, 0.4292], ["C", 0.8333, 0.6667, 0.4292], ["C", 0.8333, 0.1667, 0.4292], ["Si", 1.0, 0.5, 0.3869], ["Si", 0.1667, 0.8333, 0.3869], ["Si", 0.0, 0.0, 0.3869], ["Si", 0.1667, 0.3333, 0.3869], ["Si", 0.3333, 0.6667, 0.3869], ["Si", 0.3333, 0.1667, 0.3869], ["Si", 0.5, 0.5, 0.3869], ["Si", 0.6667, 0.8333, 0.3869], ["Si", 0.5, 1.0, 0.3869], ["Si", 0.6667, 0.3333, 0.3869], ["Si", 0.8333, 0.6667, 0.3869], ["Si", 0.8333, 0.1667, 0.3869], ["C", 0.1667, 0.6667, 0.3728], ["C", 0.3333, 0.0, 0.3728], ["C", 0.1667, 0.1667, 0.3728], ["C", 0.3333, 0.5, 0.3728], ["C", 0.5, 0.8333, 0.3728], ["C", 0.5, 0.3333, 0.3728], ["C", 0.6667, 0.6667, 0.3728], ["C", 0.8333, 0.0, 0.3728], ["C", 0.6667, 0.1667, 0.3728], ["C", 0.8333, 0.5, 0.3728], ["C", 0.0, 0.8333, 0.3728], ["C", 0.0, 0.3333, 0.3728], ["H", 0.1667, 0.6667, 0.349], ["H", 0.3333, 0.0, 0.349], ["H", 0.1667, 0.1667, 0.349], ["H", 0.3333, 0.5, 0.349], ["H", 0.5, 0.8333, 0.349], ["H", 0.5, 0.3333, 0.349], ["H", 0.6667, 0.6667, 0.349], ["H", 0.8333, 0.0, 0.349], ["H", 0.6667, 0.1667, 0.349], ["H", 0.8333, 0.5, 0.349], ["H", 0.0, 0.8333, 0.349], ["H", 0.0, 0.3333, 0.349], ["Si", 0.0001, 0.4961, 0.9983], ["Si", 0.1683, 0.8326, 0.9998], ["Si", 0.0029, 0.0055, 0.9992], ["Si", 0.1706, 0.3353, 0.9996], ["Si", 0.3372, 0.6652, 0.0003], ["Si", 0.3363, 0.1678, 0.9997], ["Si", 0.5087, 0.5035, 0.0001], ["Si", 0.6665, 0.8383, 0.0015], ["Si", 0.501, 0.0021, 0.0015], ["Si", 0.667, 0.3365, 0.9994], ["Si", 0.835, 0.6769, 0.9984], ["Si", 0.831, 0.168, 0.0006], ["C", 0.1665, 0.6638, 0.0128], ["C", 0.3343, 0.0003, 0.0145], ["C", 0.1689, 0.168, 0.0133], ["C", 0.3371, 0.4993, 0.0139], ["C", 0.5002, 0.8356, 0.0146], ["C", 0.5012, 0.3336, 0.014], ["C", 0.6697, 0.673, 0.0146], ["C", 0.8362, 0.0035, 0.014], ["C", 0.6664, 0.1692, 0.0146], ["C", 0.836, 0.5058, 0.012], ["C", 0.0033, 0.8385, 0.0131], ["C", 0.001, 0.3327, 0.0137], ["Si", 0.166, 0.6656, 0.0556], ["Si", 0.3336, 0.0002, 0.0564], ["Si", 0.1668, 0.1666, 0.0559], ["Si", 0.3339, 0.4996, 0.056], ["Si", 0.4999, 0.8335, 0.0566], ["Si", 0.5001, 0.3331, 0.0561], ["Si", 0.6673, 0.6677, 0.0563], ["Si", 0.8343, 0.0007, 0.0563], ["Si", 0.6664, 0.1673, 0.0565], ["Si", 0.834, 0.5015, 0.0552], ["Si", 0.0004, 0.8344, 0.0557], ["Si", 0.0002, 0.3334, 0.056], ["C", 0.1667, 0.5, 0.0701], ["C", 0.3333, 0.8333, 0.0701], ["C", 0.1667, 1.0, 0.0701], ["C", 0.3333, 0.3333, 0.0701], ["C", 0.5, 0.6667, 0.0701], ["C", 0.5, 0.1667, 0.0701], ["C", 0.6667, 0.5, 0.0701], ["C", 0.8333, 0.8333, 0.0701], ["C", 0.6667, 1.0, 0.0701], ["C", 0.8333, 0.3333, 0.0701], ["C", 0.0, 0.6667, 0.0701], ["C", 0.0, 0.1667, 0.0701], ["Si", 0.1667, 0.5, 0.1124], ["Si", 0.3333, 0.8333, 0.1124], ["Si", 0.1667, 1.0, 0.1124], ["Si", 0.3333, 0.3333, 0.1124], ["Si", 0.5, 0.6667, 0.1124], ["Si", 0.5, 0.1667, 0.1124], ["Si", 0.6667, 0.5, 0.1124], ["Si", 0.8333, 0.8333, 0.1124], ["Si", 0.6667, 1.0, 0.1124], ["Si", 0.8333, 0.3333, 0.1124], ["Si", 0.0, 0.6667, 0.1124], ["Si", 0.0, 0.1667, 0.1124], ["C", 0.1667, 0.6667, 0.1265], ["C", 0.3333, 0.0, 0.1265], ["C", 0.1667, 0.1667, 0.1265], ["C", 0.3333, 0.5, 0.1265], ["C", 0.5, 0.8333, 0.1265], ["C", 0.5, 0.3333, 0.1265], ["C", 0.6667, 0.6667, 0.1265], ["C", 0.8333, 0.0, 0.1265], ["C", 0.6667, 0.1667, 0.1265], ["C", 0.8333, 0.5, 0.1265], ["C", 0.0, 0.8333, 0.1265], ["C", 0.0, 0.3333, 0.1265], ["Si", 0.1667, 0.6667, 0.1686], ["Si", 0.3333, 0.0, 0.1686], ["Si", 0.1667, 0.1667, 0.1686], ["Si", 0.3333, 0.5, 0.1686], ["Si", 0.5, 0.8333, 0.1686], ["Si", 0.5, 0.3333, 0.1686], ["Si", 0.6667, 0.6667, 0.1686], ["Si", 0.8333, 0.0, 0.1686], ["Si", 0.6667, 0.1667, 0.1686], ["Si", 0.8333, 0.5, 0.1686], ["Si", 0.0, 0.8333, 0.1686], ["Si", 0.0, 0.3333, 0.1686], ["C", 1.0, 0.5, 0.1826], ["C", 0.1667, 0.8333, 0.1826], ["C", 0.0, 0.0, 0.1826], ["C", 0.1667, 0.3333, 0.1826], ["C", 0.3333, 0.6667, 0.1826], ["C", 0.3333, 0.1667, 0.1826], ["C", 0.5, 0.5, 0.1826], ["C", 0.6667, 0.8333, 0.1826], ["C", 0.5, 1.0, 0.1826], ["C", 0.6667, 0.3333, 0.1826], ["C", 0.8333, 0.6667, 0.1826], ["C", 0.8333, 0.1667, 0.1826], ["Si", 1.0, 0.5, 0.2248], ["Si", 0.1667, 0.8333, 0.2248], ["Si", 0.0, 0.0, 0.2248], ["Si", 0.1667, 0.3333, 0.2248], ["Si", 0.3333, 0.6667, 0.2248], ["Si", 0.3333, 0.1667, 0.2248], ["Si", 0.5, 0.5, 0.2248], ["Si", 0.6667, 0.8333, 0.2248], ["Si", 0.5, 1.0, 0.2248], ["Si", 0.6667, 0.3333, 0.2248], ["Si", 0.8333, 0.6667, 0.2248], ["Si", 0.8333, 0.1667, 0.2248], ["C", 0.1667, 0.6667, 0.2389], ["C", 0.3333, 0.0, 0.2389], ["C", 0.1667, 0.1667, 0.2389], ["C", 0.3333, 0.5, 0.2389], ["C", 0.5, 0.8333, 0.2389], ["C", 0.5, 0.3333, 0.2389], ["C", 0.6667, 0.6667, 0.2389], ["C", 0.8333, 0.0, 0.2389], ["C", 0.6667, 0.1667, 0.2389], ["C", 0.8333, 0.5, 0.2389], ["C", 0.0, 0.8333, 0.2389], ["C", 0.0, 0.3333, 0.2389], ["H", 0.1667, 0.6667, 0.2628], ["H", 0.3333, 0.0, 0.2628], ["H", 0.1667, 0.1667, 0.2628], ["H", 0.3333, 0.5, 0.2628], ["H", 0.5, 0.8333, 0.2628], ["H", 0.5, 0.3333, 0.2628], ["H", 0.6667, 0.6667, 0.2628], ["H", 0.8333, 0.0, 0.2628], ["H", 0.6667, 0.1667, 0.2628], ["H", 0.8333, 0.5, 0.2628], ["H", 0.0, 0.8333, 0.2628], ["H", 0.0, 0.3333, 0.2628], ["O", 0.4298, 0.5042, 0.9176], ["O", 0.5586, 0.1731, 0.6959], ["O", 0.7637, 0.5376, 0.7001], ["O", 0.0012, 0.9154, 0.7609], ["Al", 0.0163, 0.8704, 0.6635], ["O", 0.613, 0.7365, 0.8586], ["N", 0.3258, 0.4264, 0.7546], ["O", 0.1955, 0.6248, 0.7591], ["Al", 0.7607, 0.5926, 0.7366], ["O", 0.5009, 0.994, 0.6459], ["N", 0.5007, 0.8306, 0.9113], ["O", 0.8298, 0.4593, 0.8034], ["O", 0.8358, 0.7123, 0.9627], ["Zn", 0.743, 0.6635, 0.8416], ["Al", 0.1232, 0.0766, 0.8235], ["Al", 0.9215, 0.6388, 0.7926], ["Al", 0.8268, 0.1758, 0.7636], ["Al", 0.7952, 0.9853, 0.6659], ["Al", 0.5503, 0.3156, 0.849], ["Al", 0.3215, 0.805, 0.8969], ["Al", 0.9563, 0.9716, 0.7269], ["O", 0.1985, 0.1767, 0.9089], ["Al", 0.1511, 0.3276, 0.7327], ["Zn", 0.5071, 0.0045, 0.7231], ["Al", 0.3898, 0.4827, 0.6825], ["O", 0.339, 0.8546, 0.6972], ["O", 0.4299, 0.3531, 0.7001], ["O", 0.233, 0.0558, 0.7969], ["Al", 0.2538, 0.0667, 0.8868], ["N", 0.235, 0.4867, 0.7048], ["Al", 0.3448, 0.6076, 0.7406], ["Zn", 0.6851, 0.6504, 0.6707], ["O", 0.9199, 0.6006, 0.754], ["Al", 0.2323, 0.7871, 0.7789], ["O", 0.8372, 0.2005, 0.8042], ["Al", 0.6455, 0.8128, 0.7197], ["O", 0.3065, 0.9647, 0.9101], ["O", 0.3257, 0.5612, 0.8196], ["O", 0.6741, 0.8634, 0.9645], ["Al", 0.6576, 0.8312, 0.8926], ["O", 0.5429, 0.5118, 0.9653], ["O", 0.9725, 0.9963, 0.6475], ["Al", 0.637, 0.9904, 0.9396], ["O", 0.6131, 0.4481, 0.7545], ["O", 0.1814, 0.2628, 0.8244], ["Al", 0.3318, 0.9967, 0.9494], ["O", 0.7928, 0.0656, 0.8616], ["N", 0.4963, 0.793, 0.7447], ["O", 0.0103, 0.2764, 0.9147], ["O", 0.0144, 0.4048, 0.8463], ["O", 0.0543, 0.6235, 0.7045], ["O", 0.2431, 0.785, 0.863], ["O", 0.845, 0.0268, 0.7518], ["Al", 0.1881, 0.0403, 0.7572], ["Al", 0.7896, 0.3069, 0.9418], ["O", 0.6728, 0.3359, 0.9631], ["Al", 0.4605, 0.5765, 0.8453], ["O", 0.5299, 0.2208, 0.815], ["O", 0.9794, 0.3367, 0.7443], ["O", 0.6991, 0.1558, 0.9158], ["Al", 0.391, 0.6431, 0.9288], ["Al", 0.0951, 0.7811, 0.848], ["O", 0.1591, 0.8545, 0.6478], ["N", 0.8618, 0.6887, 0.6511], ["O", 0.3316, 0.674, 0.65], ["O", 0.3339, 0.1506, 0.9632], ["Al", 0.6127, 0.5468, 0.9294], ["Al", 0.8328, 0.8729, 0.7801], ["O", 0.7108, 0.7281, 0.9159], ["O", 0.307, 0.4515, 0.869], ["Al", 0.3447, 0.3505, 0.8943], ["O", 0.8139, 0.7143, 0.8004], ["Al", 0.8411, 0.1486, 0.8962], ["O", 0.0976, 0.7431, 0.8077], ["Al", 0.5569, 0.9143, 0.7761], ["Al", 0.9065, 0.5685, 0.6754], ["O", 0.0621, 0.8942, 0.7015], ["Al", 0.4379, 0.3476, 0.7401], ["Al", 0.027, 0.5277, 0.7394], ["O", 0.1385, 0.9743, 0.8555], ["O", 0.6607, 0.8292, 0.646], ["Al", 0.653, 0.1447, 0.6666], ["O", 0.6205, 0.9516, 0.6909], ["O", 0.4044, 0.9228, 0.7919], ["O", 0.7297, 0.345, 0.8571], ["O", 0.8072, 0.163, 0.9639], ["O", 0.4971, 0.4945, 0.6489], ["N", 0.9975, 0.4989, 0.6519], ["O", 0.8037, 0.984, 0.9158], ["Al", 0.1724, 0.8177, 0.7108], ["O", 0.1945, 0.378, 0.6501], ["O", 0.1837, 0.8425, 0.9637], ["Al", 0.808, 0.0406, 0.824], ["O", 0.9404, 0.9959, 0.8138], ["O", 0.1244, 0.1484, 0.7311], ["O", 0.4958, 0.9998, 0.9632], ["O", 0.2185, 0.886, 0.748], ["O", 0.1695, 0.3274, 0.9631], ["O", 0.9906, 0.0152, 0.9601], ["Al", 0.177, 0.4154, 0.8404], ["Al", 0.8504, 0.3452, 0.8282], ["N", 0.5506, 0.4766, 0.8322], ["O", 0.2224, 0.6162, 0.9128], ["Zn", 0.6287, 0.431, 0.7964], ["O", 0.4017, 0.2354, 0.8745], ["O", 0.3459, 0.1756, 0.6492], ["O", 0.5378, 0.6548, 0.6961], ["O", 0.9885, 0.4635, 0.9616], ["O", 0.9134, 0.6574, 0.8616], ["O", 0.6527, 0.4625, 0.9008], ["Zn", 0.3377, 0.4081, 0.7964], ["Al", 0.8108, 0.4909, 0.8837], ["O", 0.3857, 0.1699, 0.7537], ["Al", 0.1563, 0.5071, 0.6689], ["Al", 0.0607, 0.4678, 0.925], ["Al", 0.8191, 0.8542, 0.9442], ["O", 0.7453, 0.7492, 0.7436], ["O", 0.6461, 0.3084, 0.6488], ["Al", 0.4513, 0.841, 0.6706], ["Al", 0.4883, 0.2642, 0.6745], ["Al", 0.0851, 0.1859, 0.9379], ["O", 0.681, 0.9003, 0.7998], ["Al", 0.4193, 0.1008, 0.7889], ["N", 0.8139, 0.1522, 0.651], ["O", 0.6339, 0.0976, 0.7598], ["O", 0.3517, 0.6607, 0.9649], ["O", 0.8948, 0.441, 0.911], ["O", 0.8262, 0.9113, 0.698]]}, "structure_after_r2scan": {"lattice_angstrom": [[9.228, 5.328, 0.0], [-9.228, 5.328, 0.0], [0.0, 0.0, 44.796]], "sites_fractional": [["Si", 0.9966, 0.4966, 0.614], ["Si", 0.1657, 0.8367, 0.6116], ["Si", 0.9951, 0.002, 0.6105], ["Si", 0.1701, 0.3391, 0.6136], ["Si", 0.3315, 0.6674, 0.6116], ["Si", 0.3337, 0.1659, 0.6128], ["Si", 0.4982, 0.4972, 0.6116], ["Si", 0.6652, 0.8296, 0.6097], ["Si", 0.4976, 0.9986, 0.6089], ["Si", 0.6622, 0.3298, 0.6112], ["Si", 0.8385, 0.6686, 0.6124], ["Si", 0.8315, 0.1657, 0.6134], ["C", 0.1644, 0.6666, 0.5987], ["C", 0.3322, 0.0004, 0.5971], ["C", 0.1667, 0.169, 0.5996], ["C", 0.3347, 0.5026, 0.598], ["C", 0.4979, 0.831, 0.5972], ["C", 0.4981, 0.3324, 0.5975], ["C", 0.6672, 0.6632, 0.598], ["C", 0.8303, 0.0003, 0.5969], ["C", 0.6661, 0.1665, 0.5973], ["C", 0.8315, 0.498, 0.5988], ["C", 0.9997, 0.8363, 0.597], ["C", 0.0004, 0.3324, 0.5991], ["Si", 0.1661, 0.6663, 0.5561], ["Si", 0.3328, 0.0002, 0.5553], ["Si", 0.1667, 0.1674, 0.5563], ["Si", 0.3334, 0.5004, 0.5557], ["Si", 0.4991, 0.8323, 0.5551], ["Si", 0.4997, 0.333, 0.5556], ["Si", 0.667, 0.6655, 0.5556], ["Si", 0.833, 0.0005, 0.5552], ["Si", 0.6671, 0.167, 0.5554], ["Si", 0.833, 0.4995, 0.5561], ["Si", 0.9997, 0.8337, 0.5553], ["Si", 0.0001, 0.3329, 0.5565], ["C", 0.1667, 0.5, 0.5416], ["C", 0.3333, 0.8333, 0.5416], ["C", 0.1667, 1.0, 0.5416], ["C", 0.3333, 0.3333, 0.5416], ["C", 0.5, 0.6667, 0.5416], ["C", 0.5, 0.1667, 0.5416], ["C", 0.6667, 0.5, 0.5416], ["C", 0.8333, 0.8333, 0.5416], ["C", 0.6667, 1.0, 0.5416], ["C", 0.8333, 0.3333, 0.5416], ["C", 0.0, 0.6667, 0.5416], ["C", 0.0, 0.1667, 0.5416], ["Si", 0.1667, 0.5, 0.4993], ["Si", 0.3333, 0.8333, 0.4993], ["Si", 0.1667, 1.0, 0.4993], ["Si", 0.3333, 0.3333, 0.4993], ["Si", 0.5, 0.6667, 0.4993], ["Si", 0.5, 0.1667, 0.4993], ["Si", 0.6667, 0.5, 0.4993], ["Si", 0.8333, 0.8333, 0.4993], ["Si", 0.6667, 1.0, 0.4993], ["Si", 0.8333, 0.3333, 0.4993], ["Si", 0.0, 0.6667, 0.4993], ["Si", 0.0, 0.1667, 0.4993], ["C", 0.1667, 0.6667, 0.4853], ["C", 0.3333, 0.0, 0.4853], ["C", 0.1667, 0.1667, 0.4853], ["C", 0.3333, 0.5, 0.4853], ["C", 0.5, 0.8333, 0.4853], ["C", 0.5, 0.3333, 0.4853], ["C", 0.6667, 0.6667, 0.4853], ["C", 0.8333, 0.0, 0.4853], ["C", 0.6667, 0.1667, 0.4853], ["C", 0.8333, 0.5, 0.4853], ["C", 0.0, 0.8333, 0.4853], ["C", 0.0, 0.3333, 0.4853], ["Si", 0.1667, 0.6667, 0.4431], ["Si", 0.3333, 0.0, 0.4431], ["Si", 0.1667, 0.1667, 0.4431], ["Si", 0.3333, 0.5, 0.4431], ["Si", 0.5, 0.8333, 0.4431], ["Si", 0.5, 0.3333, 0.4431], ["Si", 0.6667, 0.6667, 0.4431], ["Si", 0.8333, 0.0, 0.4431], ["Si", 0.6667, 0.1667, 0.4431], ["Si", 0.8333, 0.5, 0.4431], ["Si", 0.0, 0.8333, 0.4431], ["Si", 0.0, 0.3333, 0.4431], ["C", 1.0, 0.5, 0.4292], ["C", 0.1667, 0.8333, 0.4292], ["C", 0.0, 0.0, 0.4292], ["C", 0.1667, 0.3333, 0.4292], ["C", 0.3333, 0.6667, 0.4292], ["C", 0.3333, 0.1667, 0.4292], ["C", 0.5, 0.5, 0.4292], ["C", 0.6667, 0.8333, 0.4292], ["C", 0.5, 1.0, 0.4292], ["C", 0.6667, 0.3333, 0.4292], ["C", 0.8333, 0.6667, 0.4292], ["C", 0.8333, 0.1667, 0.4292], ["Si", 1.0, 0.5, 0.3869], ["Si", 0.1667, 0.8333, 0.3869], ["Si", 0.0, 0.0, 0.3869], ["Si", 0.1667, 0.3333, 0.3869], ["Si", 0.3333, 0.6667, 0.3869], ["Si", 0.3333, 0.1667, 0.3869], ["Si", 0.5, 0.5, 0.3869], ["Si", 0.6667, 0.8333, 0.3869], ["Si", 0.5, 1.0, 0.3869], ["Si", 0.6667, 0.3333, 0.3869], ["Si", 0.8333, 0.6667, 0.3869], ["Si", 0.8333, 0.1667, 0.3869], ["C", 0.1667, 0.6667, 0.3728], ["C", 0.3333, 0.0, 0.3728], ["C", 0.1667, 0.1667, 0.3728], ["C", 0.3333, 0.5, 0.3728], ["C", 0.5, 0.8333, 0.3728], ["C", 0.5, 0.3333, 0.3728], ["C", 0.6667, 0.6667, 0.3728], ["C", 0.8333, 0.0, 0.3728], ["C", 0.6667, 0.1667, 0.3728], ["C", 0.8333, 0.5, 0.3728], ["C", 0.0, 0.8333, 0.3728], ["C", 0.0, 0.3333, 0.3728], ["H", 0.1667, 0.6667, 0.349], ["H", 0.3333, 0.0, 0.349], ["H", 0.1667, 0.1667, 0.349], ["H", 0.3333, 0.5, 0.349], ["H", 0.5, 0.8333, 0.349], ["H", 0.5, 0.3333, 0.349], ["H", 0.6667, 0.6667, 0.349], ["H", 0.8333, 0.0, 0.349], ["H", 0.6667, 0.1667, 0.349], ["H", 0.8333, 0.5, 0.349], ["H", 0.0, 0.8333, 0.349], ["H", 0.0, 0.3333, 0.349], ["Si", 0.9986, 0.494, 0.9984], ["Si", 0.1669, 0.8307, 0.9999], ["Si", 0.0008, 0.0027, 0.9995], ["Si", 0.1689, 0.3332, 0.9996], ["Si", 0.3358, 0.6633, 0.0004], ["Si", 0.3348, 0.1659, 0.9997], ["Si", 0.5068, 0.5015, 0.0002], ["Si", 0.6649, 0.8359, 0.0018], ["Si", 0.4997, 0.0001, 0.0017], ["Si", 0.6657, 0.3347, 0.9994], ["Si", 0.8341, 0.6746, 0.9987], ["Si", 0.8293, 0.1655, 0.0007], ["C", 0.1653, 0.6622, 0.0128], ["C", 0.3333, 0.9989, 0.0145], ["C", 0.1676, 0.1663, 0.0132], ["C", 0.3356, 0.4974, 0.0139], ["C", 0.4989, 0.8339, 0.0147], ["C", 0.4999, 0.332, 0.014], ["C", 0.6681, 0.6709, 0.0147], ["C", 0.8347, 0.0014, 0.0141], ["C", 0.6653, 0.1676, 0.0146], ["C", 0.8349, 0.5039, 0.012], ["C", 0.0025, 0.8368, 0.0133], ["C", 0.9998, 0.3309, 0.0137], ["Si", 0.1658, 0.6652, 0.0556], ["Si", 0.3335, 1.0, 0.0564], ["Si", 0.1666, 0.1663, 0.0559], ["Si", 0.3336, 0.499, 0.056], ["Si", 0.4996, 0.8332, 0.0566], ["Si", 0.4998, 0.3326, 0.056], ["Si", 0.667, 0.6674, 0.0563], ["Si", 0.8341, 0.0004, 0.0563], ["Si", 0.6661, 0.1669, 0.0564], ["Si", 0.8338, 0.5011, 0.0552], ["Si", 0.0003, 0.8341, 0.0558], ["Si", 1.0, 0.3329, 0.0559], ["C", 0.1667, 0.5, 0.0701], ["C", 0.3333, 0.8333, 0.0701], ["C", 0.1667, 1.0, 0.0701], ["C", 0.3333, 0.3333, 0.0701], ["C", 0.5, 0.6667, 0.0701], ["C", 0.5, 0.1667, 0.0701], ["C", 0.6667, 0.5, 0.0701], ["C", 0.8333, 0.8333, 0.0701], ["C", 0.6667, 1.0, 0.0701], ["C", 0.8333, 0.3333, 0.0701], ["C", 0.0, 0.6667, 0.0701], ["C", 0.0, 0.1667, 0.0701], ["Si", 0.1667, 0.5, 0.1124], ["Si", 0.3333, 0.8333, 0.1124], ["Si", 0.1667, 1.0, 0.1124], ["Si", 0.3333, 0.3333, 0.1124], ["Si", 0.5, 0.6667, 0.1124], ["Si", 0.5, 0.1667, 0.1124], ["Si", 0.6667, 0.5, 0.1124], ["Si", 0.8333, 0.8333, 0.1124], ["Si", 0.6667, 1.0, 0.1124], ["Si", 0.8333, 0.3333, 0.1124], ["Si", 0.0, 0.6667, 0.1124], ["Si", 0.0, 0.1667, 0.1124], ["C", 0.1667, 0.6667, 0.1265], ["C", 0.3333, 0.0, 0.1265], ["C", 0.1667, 0.1667, 0.1265], ["C", 0.3333, 0.5, 0.1265], ["C", 0.5, 0.8333, 0.1265], ["C", 0.5, 0.3333, 0.1265], ["C", 0.6667, 0.6667, 0.1265], ["C", 0.8333, 0.0, 0.1265], ["C", 0.6667, 0.1667, 0.1265], ["C", 0.8333, 0.5, 0.1265], ["C", 0.0, 0.8333, 0.1265], ["C", 0.0, 0.3333, 0.1265], ["Si", 0.1667, 0.6667, 0.1686], ["Si", 0.3333, 0.0, 0.1686], ["Si", 0.1667, 0.1667, 0.1686], ["Si", 0.3333, 0.5, 0.1686], ["Si", 0.5, 0.8333, 0.1686], ["Si", 0.5, 0.3333, 0.1686], ["Si", 0.6667, 0.6667, 0.1686], ["Si", 0.8333, 0.0, 0.1686], ["Si", 0.6667, 0.1667, 0.1686], ["Si", 0.8333, 0.5, 0.1686], ["Si", 0.0, 0.8333, 0.1686], ["Si", 0.0, 0.3333, 0.1686], ["C", 1.0, 0.5, 0.1826], ["C", 0.1667, 0.8333, 0.1826], ["C", 0.0, 0.0, 0.1826], ["C", 0.1667, 0.3333, 0.1826], ["C", 0.3333, 0.6667, 0.1826], ["C", 0.3333, 0.1667, 0.1826], ["C", 0.5, 0.5, 0.1826], ["C", 0.6667, 0.8333, 0.1826], ["C", 0.5, 1.0, 0.1826], ["C", 0.6667, 0.3333, 0.1826], ["C", 0.8333, 0.6667, 0.1826], ["C", 0.8333, 0.1667, 0.1826], ["Si", 1.0, 0.5, 0.2248], ["Si", 0.1667, 0.8333, 0.2248], ["Si", 0.0, 0.0, 0.2248], ["Si", 0.1667, 0.3333, 0.2248], ["Si", 0.3333, 0.6667, 0.2248], ["Si", 0.3333, 0.1667, 0.2248], ["Si", 0.5, 0.5, 0.2248], ["Si", 0.6667, 0.8333, 0.2248], ["Si", 0.5, 1.0, 0.2248], ["Si", 0.6667, 0.3333, 0.2248], ["Si", 0.8333, 0.6667, 0.2248], ["Si", 0.8333, 0.1667, 0.2248], ["C", 0.1667, 0.6667, 0.2389], ["C", 0.3333, 0.0, 0.2389], ["C", 0.1667, 0.1667, 0.2389], ["C", 0.3333, 0.5, 0.2389], ["C", 0.5, 0.8333, 0.2389], ["C", 0.5, 0.3333, 0.2389], ["C", 0.6667, 0.6667, 0.2389], ["C", 0.8333, 0.0, 0.2389], ["C", 0.6667, 0.1667, 0.2389], ["C", 0.8333, 0.5, 0.2389], ["C", 0.0, 0.8333, 0.2389], ["C", 0.0, 0.3333, 0.2389], ["H", 0.1667, 0.6667, 0.2628], ["H", 0.3333, 0.0, 0.2628], ["H", 0.1667, 0.1667, 0.2628], ["H", 0.3333, 0.5, 0.2628], ["H", 0.5, 0.8333, 0.2628], ["H", 0.5, 0.3333, 0.2628], ["H", 0.6667, 0.6667, 0.2628], ["H", 0.8333, 0.0, 0.2628], ["H", 0.6667, 0.1667, 0.2628], ["H", 0.8333, 0.5, 0.2628], ["H", 0.0, 0.8333, 0.2628], ["H", 0.0, 0.3333, 0.2628], ["O", 0.4217, 0.4931, 0.9175], ["O", 0.5582, 0.1693, 0.6957], ["O", 0.7601, 0.5273, 0.6999], ["O", 0.9943, 0.9034, 0.7621], ["Al", 0.0147, 0.8647, 0.6636], ["O", 0.6051, 0.7234, 0.8592], ["N", 0.3193, 0.4123, 0.7549], ["O", 0.188, 0.6117, 0.7597], ["Al", 0.7552, 0.5826, 0.7363], ["O", 0.4967, 0.9928, 0.6459], ["N", 0.4944, 0.8209, 0.9117], ["O", 0.8232, 0.4496, 0.8039], ["O", 0.836, 0.7103, 0.9632], ["Zn", 0.733, 0.649, 0.8416], ["Al", 0.1148, 0.0653, 0.824], ["Al", 0.9145, 0.6285, 0.7928], ["Al", 0.8217, 0.1659, 0.7637], ["Al", 0.7917, 0.9788, 0.6661], ["Al", 0.542, 0.3043, 0.8487], ["Al", 0.3154, 0.7956, 0.8976], ["Al", 0.9459, 0.957, 0.7281], ["O", 0.1916, 0.1666, 0.9089], ["Al", 0.1459, 0.3144, 0.7326], ["Zn", 0.5052, 0.0015, 0.7228], ["Al", 0.3858, 0.4718, 0.6822], ["O", 0.3312, 0.8549, 0.6981], ["O", 0.4224, 0.3403, 0.7001], ["O", 0.2256, 0.0446, 0.7977], ["Al", 0.2475, 0.0568, 0.887], ["N", 0.2319, 0.4764, 0.7051], ["Al", 0.3381, 0.5936, 0.7413], ["Zn", 0.6828, 0.6422, 0.6702], ["O", 0.9122, 0.5888, 0.7542], ["Al", 0.2255, 0.774, 0.7796], ["O", 0.8293, 0.1904, 0.804], ["Al", 0.6369, 0.7994, 0.7193], ["O", 0.3032, 0.958, 0.9103], ["O", 0.317, 0.549, 0.8193], ["O", 0.6718, 0.8597, 0.9647], ["Al", 0.6494, 0.8181, 0.8931], ["O", 0.5395, 0.5088, 0.9654], ["O", 0.9711, 0.991, 0.6479], ["Al", 0.6308, 0.9818, 0.9398], ["O", 0.6074, 0.4371, 0.7541], ["O", 0.172, 0.251, 0.824], ["Al", 0.3295, 0.9932, 0.9495], ["O", 0.788, 0.0632, 0.8612], ["N", 0.4898, 0.7786, 0.7448], ["O", 0.0044, 0.2668, 0.915], ["O", 0.0066, 0.394, 0.8463], ["O", 0.0502, 0.6135, 0.7052], ["O", 0.2347, 0.7739, 0.8638], ["O", 0.842, 0.0174, 0.7536], ["Al", 0.1802, 0.0282, 0.7579], ["Al", 0.7838, 0.2977, 0.942], ["O", 0.6698, 0.3319, 0.9631], ["Al", 0.4514, 0.5656, 0.8452], ["O", 0.5244, 0.2097, 0.8149], ["O", 0.9732, 0.3256, 0.7441], ["O", 0.6931, 0.1461, 0.9161], ["Al", 0.3849, 0.633, 0.9294], ["Al", 0.0871, 0.7694, 0.8485], ["O", 0.1588, 0.8532, 0.6476], ["N", 0.8615, 0.6835, 0.6512], ["O", 0.3295, 0.6729, 0.6503], ["O", 0.3313, 0.147, 0.9632], ["Al", 0.6048, 0.5356, 0.9293], ["Al", 0.8261, 0.8624, 0.7811], ["O", 0.7037, 0.7177, 0.9166], ["O", 0.2981, 0.4389, 0.8687], ["Al", 0.3373, 0.34, 0.8941], ["O", 0.8041, 0.701, 0.8005], ["Al", 0.8347, 0.1397, 0.8964], ["O", 0.0903, 0.7314, 0.8082], ["Al", 0.5507, 0.9028, 0.7757], ["Al", 0.9039, 0.5614, 0.6753], ["O", 0.0502, 0.8791, 0.7021], ["Al", 0.4316, 0.334, 0.74], ["Al", 0.02, 0.5161, 0.74], ["O", 0.1304, 0.9633, 0.856], ["O", 0.6634, 0.8226, 0.6461], ["Al", 0.651, 0.1409, 0.6661], ["O", 0.6088, 0.9396, 0.6906], ["O", 0.3985, 0.9113, 0.7918], ["O", 0.7213, 0.3339, 0.8571], ["O", 0.8037, 0.1578, 0.9641], ["O", 0.4954, 0.4873, 0.6488], ["N", 0.9966, 0.4938, 0.652], ["O", 0.7973, 0.9736, 0.9152], ["Al", 0.1628, 0.8069, 0.7121], ["O", 0.1948, 0.3753, 0.6501], ["O", 0.182, 0.84, 0.9639], ["Al", 0.8, 0.0307, 0.824], ["O", 0.931, 0.9823, 0.815], ["O", 0.1167, 0.1343, 0.7316], ["O", 0.493, 0.9958, 0.9633], ["O", 0.2079, 0.8722, 0.7492], ["O", 0.1666, 0.3232, 0.963], ["O", 0.9867, 0.011, 0.9603], ["Al", 0.1686, 0.4038, 0.84], ["Al", 0.8425, 0.3337, 0.8284], ["N", 0.5394, 0.4634, 0.8316], ["O", 0.2169, 0.6065, 0.9133], ["Zn", 0.6227, 0.4207, 0.7961], ["O", 0.3938, 0.2247, 0.8743], ["O", 0.3456, 0.1717, 0.6488], ["O", 0.5365, 0.6399, 0.6965], ["O", 0.9846, 0.4591, 0.9617], ["O", 0.9052, 0.6459, 0.862], ["O", 0.6457, 0.4518, 0.9009], ["Zn", 0.3356, 0.3971, 0.7969], ["Al", 0.8035, 0.4788, 0.8838], ["O", 0.3784, 0.1569, 0.7541], ["Al", 0.1542, 0.5014, 0.6693], ["Al", 0.0551, 0.4583, 0.9254], ["Al", 0.8146, 0.8471, 0.9445], ["O", 0.7425, 0.741, 0.7432], ["O", 0.6451, 0.3052, 0.6485], ["Al", 0.4385, 0.8409, 0.6708], ["Al", 0.4875, 0.2598, 0.674], ["Al", 0.0821, 0.1799, 0.9382], ["O", 0.673, 0.889, 0.8001], ["Al", 0.41, 0.0876, 0.7895], ["N", 0.8107, 0.1453, 0.6513], ["O", 0.6293, 0.0851, 0.759], ["O", 0.3505, 0.6576, 0.9652], ["O", 0.8886, 0.4297, 0.911], ["O", 0.8198, 0.9086, 0.6989]]}, "definitions": "The barrier for holes is the channel's valence edge less the insulator's, and that for electrons is the insulator's conduction edge less the channel's. By our own rule, the glass's valence edge passes over one filled level for every 20 anions, which in oxides usually puts it 0.2 to 0.7 eV under the highest, and with nitrogen can put it further. Its conduction edge passes over up to as many empty levels that are spread over fewer than ten atoms.", "run_times": ["r²SCAN and HSE06 on the channel's crystal (8 atoms): 8 s on 16 vCPUs (Intel Xeon).", "melt, quench and vibrations of the glass with PET-MAD, 6 runs (124 atoms): 5,205 to 5,623 s each on 4 vCPUs (AMD EPYC).", "r²SCAN relaxation of the glass in the DFT code, 6 runs (124 atoms): 163 to 398 s each on 16 vCPUs (Intel Xeon).", "levels of the glass in the DFT code, once with HSE06 and twice with dielectric-dependent PBE0, 6 runs (124 atoms): 211 to 761 s each on 16 vCPUs (Intel Xeon).", "melt and quench of the insulator on the channel with PET-MAD, 10 runs (296 atoms): 1,237 to 4,308 s each on 16 vCPUs (AMD EPYC).", "r²SCAN relaxation of the stack in the DFT code, 10 runs (392 atoms): 179 to 520 s each on 16 vCPUs (Intel Xeon)."]}